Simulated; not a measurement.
{"material": "amorphous SiO₂/largely crystalline HfO₂ with an oxide layer of 50% Mg and 50% U", "family": "dipole layers between amorphous silica and largely crystalline hafnia", "design": {"dopant": "U", "codopant": "Mg", "share": 50}, "added_cations_1e14_per_cm2": {"Mg": 3.63, "U": 3.63}, "method": "Learned potentials made this structure. NEP89 quenched the two films, and PET-MAD relaxed them, and then, with every mass set to 25 u, melted the middle of the stack at 5000 K, held it at 3200 K for 4.5 ps, cooled it to 1400 K in 9 ps and then to 100 K, and relaxed it. r²SCAN at 500 eV (PAW, Γ point, dipole correction) then relaxed it for up to 12 steps, towards 0.12 eV/Å. Atoms tagged 0 stayed where the potentials put them, and those tagged 2 moved as one body. The undoped stacks' and crystalline oxides' values were calculated beforehand in the DFT code, with the same PAW files. A threshold shift is the vacuum step of a blank, which is the same stack with a layer of HfO₂, less this stack's.", "check_against_measurements": "This method missed its check: for six elements, differences between mean shifts were 0.32 V off, where 0.25 was allowed and predicting no change gives 0.44. That supports a large change's direction, and not its size. The other quantities are unchecked. No measured shift was compared for U.", "limits": "There is no silicon channel, gate metal or fixed charge, and the layer was put at the interface by hand. The potentials have no explicit long-range electrostatics. PET-MAD's energies favour large dipoles more than r²SCAN's do, so it probably exaggerates differences between layers. The slab's free faces can set its gap. The melt's height is fixed by an assumed volume for each oxide, which the added thickness mostly repeats.", "note": "This is one small glass. Its step scatters from glass to glass by 0.6 to 1.2 V, depending on the layer, so only the mean of many is a prediction. A state's shares are as the DFT code divides it among the atoms, and another division would give other shares.", "zero_of_the_shifts": "The blank only adds HfO₂ to HfO₂, which should shift nothing, yet its vacuum step lies 0.26 ± 0.05 V from that of the stack with no layer, for an unknown cause. So the zero of these shifts is unsure by about that much, and those from the blank were mostly more negative than the measured ones.", "threshold_shift_of_all_cells_V": {"mean": -0.366, "standard_error": 0.068, "cells": 126, "mean_from_the_stack_with_no_layer": -0.092}, "r2SCAN": {"vacuum_step_hafnia_less_silica_eV": -0.693, "slab_gap_eV": 1.494, "highest_filled_state_shares": {"O": 0.95, "Si": 0.0, "Hf": 0.05, "U": 0.0, "Mg": 0.0}, "lowest_empty_state_shares": {"O": 0.08, "Si": 0.0, "Hf": 0.0, "U": 0.91, "Mg": 0.0}, "threshold_shift_V": -0.722, "largest_force_left_eV_per_angstrom": 0.094, "dopants": {"Mg": {"effective_coordination_number": 4.14, "oxygen_bond_angstrom": 2.016, "share_of_its_oxygens_on_Si": 0.5, "share_of_its_oxygens_on_Hf": 0.5}, "U": {"effective_coordination_number": 4.1, "oxygen_bond_angstrom": 2.001, "share_of_its_oxygens_on_Si": 0.29, "share_of_its_oxygens_on_Hf": 0.35}}, "Si_O_Si_bridges": 42, "oxygens_on_one_Si": 12, "O_O_bonds": 0}, "structure_from_the_learned_potentials": {"cell_angstrom": [10.5, 10.5, 29.0], "elements": "O O O O O Si Si O Si Si Si O Si Si O O O Si O Si Si O O Si Si Si O O O O O Si O O O O O O O O Si O O O Si O O O O O O O O Si O O O Si Si O Si Si Si O Si O Si O O O O O Hf O O O Hf O Hf O O O O O O O Hf O O O Hf Hf O O O O Hf O O O O O O Hf Hf O Hf O Hf O O Hf O O Hf Hf O O Hf O Hf O Hf O Hf O Hf O O Hf O Hf O O Hf O O O O O O O Hf Hf U U O Mg O O O O Mg O Mg O Mg O U O U O O O O O O O", "tags": "101011000000111100101101001100010011001110100001010111001011010010110110211222221212112212212221212111111112222111222112211211122212121221211211111111111111111111111111", "positions_angstrom": [[10.106, 7.287, 10.625], [6.463, 9.793, 5.096], [8.663, 6.094, 12.371], [7.145, 3.904, 5.477], [5.017, 3.816, 13.744], [9.348, 0.748, 8.878], [5.062, 9.721, 5.934], [4.737, 3.018, 6.02], [2.286, 0.317, 6.014], [1.471, 7.931, 7.283], [6.609, 5.971, 8.369], [3.157, 4.156, 7.75], [10.058, 1.74, 14.885], [9.806, 5.803, 11.272], [1.262, 8.106, 8.846], [8.685, 0.817, 14.806], [5.326, 6.929, 7.995], [5.747, 4.28, 6.212], [2.444, 6.994, 12.154], [3.699, 2.698, 7.21], [0.348, 8.625, 10.061], [4.609, 2.648, 11.206], [3.79, 0.089, 5.378], [4.153, 3.677, 12.392], [8.681, 3.822, 6.045], [6.807, 9.943, 8.363], [9.871, 9.877, 9.593], [4.518, 7.502, 10.634], [4.597, 8.189, 5.824], [6.177, 4.528, 7.763], [0.676, 4.201, 8.389], [3.767, 1.992, 9.954], [8.748, 3.639, 7.665], [8.982, 10.395, 5.157], [0.456, 4.929, 12.01], [6.758, 6.299, 9.94], [1.889, 9.407, 6.725], [8.011, 6.479, 7.649], [9.77, 2.192, 9.594], [7.7, 0.716, 8.868], [2.176, 4.344, 9.005], [4.516, 2.015, 8.429], [1.112, 7.542, 18.249], [9.978, 0.842, 7.373], [9.97, 1.032, 5.757], [5.452, 10.163, 7.473], [8.366, 7.775, 5.334], [2.419, 3.004, 9.929], [2.732, 6.909, 7.03], [1.386, 9.196, 11.12], [0.962, 0.732, 5.15], [8.164, 5.649, 16.24], [3.259, 0.527, 10.391], [3.43, 6.375, 11.07], [9.45, 2.54, 5.398], [2.49, 1.681, 6.887], [6.857, 7.966, 11.959], [7.912, 9.303, 5.675], [6.129, 7.707, 10.541], [6.465, 9.0, 9.622], [9.066, 6.73, 6.389], [7.741, 7.203, 13.094], [4.341, 6.862, 6.685], [4.889, 5.607, 5.78], [2.161, 0.055, 11.577], [9.337, 5.275, 5.707], [9.716, 3.714, 8.947], [2.954, 10.059, 12.909], [0.046, 7.358, 6.719], [2.593, 5.663, 9.842], [9.264, 4.775, 10.08], [7.828, 9.237, 7.309], [9.611, 9.353, 22.364], [4.131, 0.899, 18.048], [2.879, 5.894, 14.659], [0.224, 0.603, 22.084], [6.943, 7.602, 23.455], [5.791, 2.353, 23.894], [4.352, 2.351, 22.374], [2.983, 9.344, 23.837], [4.114, 9.42, 20.188], [0.539, 5.853, 23.9], [6.862, 2.282, 19.907], [5.792, 5.856, 23.894], [9.37, 5.613, 20.249], [9.238, 4.06, 18.215], [6.944, 4.103, 23.46], [2.982, 5.847, 23.848], [8.492, 8.148, 14.171], [0.225, 4.101, 22.088], [9.609, 2.353, 22.367], [10.228, 9.025, 18.375], [2.946, 0.601, 21.889], [5.472, 4.101, 22.078], [2.983, 2.343, 23.853], [0.277, 5.398, 15.53], [9.61, 5.853, 22.363], [4.15, 5.776, 20.183], [0.54, 2.35, 23.904], [1.06, 1.144, 11.783], [6.762, 6.391, 14.092], [6.526, 4.502, 18.689], [4.513, 7.755, 13.932], [2.708, 4.108, 19.748], [0.046, 5.816, 18.642], [1.551, 9.568, 19.562], [5.071, 5.927, 18.3], [5.473, 7.599, 22.069], [4.354, 5.849, 22.374], [2.949, 7.589, 21.888], [8.23, 2.356, 23.832], [5.419, 2.514, 18.498], [4.32, 5.219, 11.821], [5.387, 5.843, 16.302], [1.692, 7.598, 23.473], [1.69, 4.098, 23.48], [8.199, 4.103, 21.875], [10.371, 2.87, 13.747], [2.604, 7.728, 19.723], [8.199, 0.607, 21.875], [6.94, 0.603, 23.458], [2.17, 3.045, 15.581], [2.865, 0.619, 19.696], [8.231, 9.353, 23.825], [0.148, 2.451, 18.347], [9.42, 2.359, 20.162], [8.118, 0.628, 19.829], [2.947, 4.09, 21.896], [0.541, 9.35, 23.901], [4.356, 9.349, 22.366], [9.262, 9.303, 16.557], [1.692, 0.599, 23.476], [0.819, 8.32, 14.075], [0.227, 7.603, 22.079], [8.067, 4.035, 19.845], [5.792, 9.353, 23.887], [8.231, 5.857, 23.827], [9.318, 9.469, 20.127], [8.202, 7.601, 21.872], [1.618, 2.266, 19.817], [1.249, 4.171, 18.215], [5.47, 0.603, 22.072], [7.792, 0.374, 16.668], [4.928, 5.707, 14.438], [1.341, 4.453, 14.37], [7.587, 7.418, 16.35], [6.809, 10.388, 18.525], [0.816, 2.954, 11.814], [1.602, 5.876, 20.021], [1.452, 0.947, 17.558], [9.851, 2.581, 16.275], [4.042, 4.016, 18.17], [5.3, 9.086, 18.52], [6.683, 9.167, 16.188], [9.86, 9.505, 14.651], [2.822, 9.405, 15.818], [8.181, 3.702, 16.6], [3.9, 7.618, 18.242], [2.668, 8.199, 13.939], [9.271, 0.75, 18.142], [2.739, 0.925, 15.986], [0.707, 0.598, 14.903], [4.232, 1.194, 15.02], [2.571, 3.489, 12.829], [6.491, 7.402, 18.172], [6.888, 2.207, 16.968], [9.174, 7.303, 18.059], [4.156, 2.38, 20.227]]}, "structure_after_r2SCAN": {"cell_angstrom": [10.5, 10.5, 29.0], "elements": "O O O O O Si Si O Si Si Si O Si Si O O O Si O Si Si O O Si Si Si O O O O O Si O O O O O O O O Si O O O Si O O O O O O O O Si O O O Si Si O Si Si Si O Si O Si O O O O O Hf O O O Hf O Hf O O O O O O O Hf O O O Hf Hf O O O O Hf O O O O O O Hf Hf O Hf O Hf O O Hf O O Hf Hf O O Hf O Hf O Hf O Hf O Hf O O Hf O Hf O O Hf O O O O O O O Hf Hf U U O Mg O O O O Mg O Mg O Mg O U O U O O O O O O O", "tags": "101011000000111100101101001100010011001110100001010111001011010010110110211222221212112212212221212111111112222111222112211211122212121221211211111111111111111111111111", "positions_angstrom": [[10.08, 7.276, 10.585], [6.463, 9.793, 5.096], [8.669, 6.031, 12.309], [7.145, 3.904, 5.477], [5.044, 3.749, 13.689], [9.355, 0.743, 8.879], [5.062, 9.721, 5.934], [4.737, 3.018, 6.02], [2.286, 0.317, 6.014], [1.471, 7.931, 7.283], [6.609, 5.971, 8.369], [3.157, 4.156, 7.75], [10.066, 1.703, 14.746], [9.794, 5.774, 11.193], [1.269, 8.099, 8.843], [8.696, 0.779, 14.662], [5.326, 6.929, 7.995], [5.747, 4.28, 6.212], [2.43, 6.894, 12.159], [3.699, 2.698, 7.21], [0.344, 8.608, 10.048], [4.627, 2.602, 11.158], [3.79, 0.089, 5.378], [4.192, 3.638, 12.335], [8.681, 3.822, 6.045], [6.807, 9.943, 8.363], [9.883, 9.875, 9.589], [4.506, 7.496, 10.642], [4.597, 8.189, 5.824], [6.177, 4.528, 7.763], [0.676, 4.201, 8.389], [3.757, 1.95, 9.931], [8.748, 3.639, 7.665], [8.982, 10.395, 5.157], [0.461, 4.864, 11.853], [6.742, 6.291, 9.938], [1.889, 9.407, 6.725], [8.011, 6.479, 7.649], [9.796, 2.191, 9.596], [7.708, 0.714, 8.872], [2.178, 4.327, 9.003], [4.516, 2.015, 8.429], [1.099, 7.487, 18.093], [9.978, 0.842, 7.373], [9.97, 1.032, 5.757], [5.452, 10.163, 7.473], [8.366, 7.775, 5.334], [2.406, 2.964, 9.904], [2.732, 6.909, 7.03], [1.391, 9.135, 11.118], [0.962, 0.732, 5.15], [8.204, 5.586, 16.09], [3.259, 0.479, 10.347], [3.444, 6.339, 11.063], [9.45, 2.54, 5.398], [2.49, 1.681, 6.887], [6.876, 7.96, 11.924], [7.912, 9.303, 5.675], [6.116, 7.703, 10.527], [6.455, 8.995, 9.61], [9.066, 6.73, 6.389], [7.763, 7.157, 13.022], [4.341, 6.862, 6.685], [4.889, 5.607, 5.78], [2.193, -0.016, 11.553], [9.337, 5.275, 5.707], [9.716, 3.708, 8.931], [3.02, 9.968, 12.854], [0.046, 7.358, 6.719], [2.625, 5.638, 9.826], [9.199, 4.786, 10.006], [7.828, 9.237, 7.309], [9.598, 9.286, 22.196], [4.109, 0.88, 17.859], [2.906, 5.832, 14.642], [0.211, 0.536, 21.916], [6.93, 7.535, 23.287], [5.778, 2.286, 23.726], [4.339, 2.284, 22.206], [2.97, 9.277, 23.669], [4.103, 9.363, 20.006], [0.526, 5.786, 23.732], [6.864, 2.216, 19.732], [5.779, 5.789, 23.726], [9.361, 5.553, 20.07], [9.229, 3.991, 18.052], [6.93, 4.036, 23.292], [2.969, 5.78, 23.68], [8.54, 8.094, 14.07], [0.212, 4.034, 21.92], [9.596, 2.286, 22.199], [10.253, 9.003, 18.229], [2.933, 0.534, 21.721], [5.459, 4.034, 21.91], [2.97, 2.276, 23.685], [0.298, 5.347, 15.368], [9.597, 5.786, 22.195], [4.141, 5.71, 20.031], [0.527, 2.283, 23.736], [1.106, 1.078, 11.786], [6.785, 6.337, 14.006], [6.518, 4.439, 18.558], [4.542, 7.686, 13.862], [2.697, 4.043, 19.588], [0.05, 5.746, 18.485], [1.547, 9.51, 19.403], [5.077, 5.861, 18.186], [5.46, 7.532, 21.901], [4.341, 5.782, 22.206], [2.936, 7.522, 21.72], [8.217, 2.289, 23.664], [5.42, 2.476, 18.343], [4.373, 5.186, 11.781], [5.465, 5.789, 16.195], [1.678, 7.531, 23.305], [1.677, 4.031, 23.312], [8.186, 4.036, 21.707], [10.388, 2.845, 13.612], [2.597, 7.666, 19.562], [8.186, 0.54, 21.707], [6.927, 0.536, 23.29], [2.151, 3.005, 15.404], [2.862, 0.563, 19.532], [8.218, 9.286, 23.657], [0.14, 2.385, 18.198], [9.416, 2.289, 19.999], [8.108, 0.57, 19.665], [2.934, 4.023, 21.728], [0.528, 9.283, 23.733], [4.343, 9.282, 22.198], [9.237, 9.247, 16.412], [1.679, 0.532, 23.308], [0.849, 8.235, 14.052], [0.214, 7.536, 21.911], [8.073, 3.962, 19.689], [5.779, 9.286, 23.719], [8.218, 5.79, 23.659], [9.32, 9.406, 19.945], [8.188, 7.534, 21.704], [1.612, 2.201, 19.658], [1.243, 4.102, 18.06], [5.457, 0.536, 21.904], [7.755, 0.305, 16.504], [4.963, 5.65, 14.357], [1.363, 4.439, 14.205], [7.628, 7.35, 16.269], [6.791, 10.328, 18.365], [0.793, 2.874, 11.67], [1.599, 5.814, 19.852], [1.442, 0.869, 17.431], [9.875, 2.545, 16.126], [4.034, 3.972, 18.004], [5.306, 9.005, 18.372], [6.668, 9.078, 16.053], [9.877, 9.468, 14.519], [2.856, 9.372, 15.709], [8.191, 3.635, 16.437], [3.895, 7.538, 18.085], [2.701, 8.136, 13.922], [9.244, 0.706, 17.963], [2.738, 0.915, 15.87], [0.716, 0.553, 14.782], [4.224, 1.183, 14.909], [2.588, 3.484, 12.712], [6.51, 7.339, 18.073], [6.881, 2.153, 16.799], [9.175, 7.25, 17.87], [4.155, 2.314, 20.051]]}, "run_times": ["melt and quench of 2 cells with the learned potential PET-MAD, 64 runs (168 atoms): 2,465 to 4,937 s each on 4 vCPUs (AMD EPYC, Intel Xeon).", "r²SCAN relaxation, 128 runs (168 atoms): 427 to 2,432 s each on 16 vCPUs (AMD EPYC, Intel Xeon).", "HSE06 single point, 4 runs (168 atoms): 837 to 1,033 s each on 16 vCPUs (AMD EPYC)."]}